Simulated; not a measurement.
{"guest": "P", "face": "Ru(10-11)", "about": "P in place of Ru, from the face inwards. That bears on whether it gathers at the face of a growing film of Ru, or is buried in it. The face was cut from the crystal with a = 2.71, c = 4.28 Å.", "method": "Plane-wave PAW DFT in VASP 6.6.1, with its usual datasets at 450 eV. rev-vdW-DF2 made the structures, from the proposals of the learned potential PET-MAD. RPBE, BEEF-vdW and r²SCAN+rVV10 are single points on those, with all lengths scaled to each one's own lattice. The face is an ideal one, in a small cell with no other defect, and energies are electronic unless they say otherwise. The slab is Ru60, 10.5 Å thick with its lowest 20 atoms held, in a cell of 0.66 nm² by 24.1 Å. Its k-mesh is 3×3 for structures and 4×4 shifted for energies, which are extrapolated from a Gaussian smearing of 0.2 eV, and have a dipole correction. The slab's runs have no spin, and each state was tested for a magnet from one start in rev-vdW-DF2. Against rev-vdW-DF2's, lengths are +0.9% in RPBE, +0.8% in BEEF-vdW, -0.3% in r²SCAN+rVV10. The guest is counted from PH3 less 3/2 H2, in the gas, and the atom that it replaces from solid Ru.", "search": "One Ru atom was replaced in each of 4 of its planes. At each site, PET-MAD relaxed 32 starts up to 1.5 Å off the site, and DFT the lowest one or two that stayed within 2.4 Å of it and left the other atoms on theirs. Any structure in which whole planes of the film had slid was set aside, even if lower, since these values are for the unfaulted film. The guest may be lower between the atoms, on top of the face, or where a neighbour has filled the site, none of which is sought here, and nor is any barrier.", "known_errors": ["Our check against measurements, mostly quoted ones, had only lone atoms in pure metals, with no halogen and only two on a lattice site. It added the interstitials' zero-point energies. For the deepest H's energy against the enthalpy of solution in the bulk, in 14 cases (H), rev-vdW-DF2 was off by a mean 0.11 eV (24% of their mean size), and by 21% in the changes between them, which met our mark. The first figure is 42% in RPBE, 52% in BEEF-vdW and 23% in r²SCAN+rVV10. For the face's state against the deepest, beside the enthalpy of segregation, in 15 cases (C, S, Si and H), rev-vdW-DF2 was off by a mean 0.29 eV (23% of their mean size), and by 56% in the changes between them, which missed our mark. The first figure is 25% in RPBE, 25% in BEEF-vdW and 30% in r²SCAN+rVV10. Those on a lattice site were off by 0.70 eV (50%) and 0.75 eV (79%), against measurements that we had marked beforehand as weak.", "In random samples, the differences between a case's states and tops moved by a mean 0.01 eV (1% of their mean size) and at most 0.10 eV, in 174 cases, with two more k-points each way in rev-vdW-DF2. Lone atoms' formation energies then moved by a mean 0.01 eV (1% of their mean size) and at most 0.14 eV, in 171 cases. The Bader charges' grid wasn't tested.", "Our DFT code, a second code with its own datasets, differed on the energies between states and tops by a mean 0.02 eV (1% of their mean size) and at most 0.14 eV, in 122 cases, and in r²SCAN+rVV10 by a mean 0.02 eV (1% of their mean size) and at most 0.15 eV, in 122 cases. It didn't repeat the formation energies.", "On lattice sites, a larger slab moved those differences in rev-vdW-DF2 by a mean 0.11 eV (13% of their mean size) and at most 0.53 eV, in 18 cases, and the formation energies by a mean 0.09 eV (5% of their mean size) and at most 0.59 eV, in 20 cases.", "Between the atoms, a larger slab moved those differences in rev-vdW-DF2 by a mean 0.08 eV (4% of their mean size) and at most 0.37 eV, in 9 cases, and the formation energies by a mean 0.05 eV (4% of their mean size) and at most 0.20 eV, in 9 cases.", "With three times the starts, on the same potential, 1 of 119 states and 1 of 15 tops were new or over 0.05 eV lower."], "sites": [{"site_under_the_outermost_atoms_Å": 0.0, "the_guest_lies": "in the site", "formation_energy_eV": {"rev-vdW-DF2": -2.13, "RPBE": -1.58, "BEEF-vdW": -1.9, "r²SCAN+rVV10": -2.14, "range": "0.56 eV, 29% of their mean size", "signs": "agree"}, "energy_over_that_at_4.4_Å_eV": {"rev-vdW-DF2": -2.33, "RPBE": -2.23, "BEEF-vdW": -2.21, "r²SCAN+rVV10": -2.49, "range": "0.28 eV, 12% of their mean size", "signs": "agree"}, "in_rev-vdW-DF2": {"move_off_the_site_Å": 0.13, "height_over_the_clean_face's_outermost_atoms_Å": -0.13, "nearest_neighbours_Å": {"Ru": [2.48, 2.58, 2.58, 2.6, 2.61, 2.61, 2.69, 2.7]}, "bader_charge_e": -0.33, "largest_move_of_a_film_atom_Å": 0.05, "it_and_its_neighbours_Å": "P 0.00 0.00 -0.13; Ru -0.67 -0.93 -2.32; Ru -0.47 1.72 -1.99; Ru 1.78 0.10 -1.99; Ru 1.52 2.11 -0.26; Ru -2.40 -1.01 -0.29; Ru -0.19 -2.60 -0.29; Ru -2.18 1.58 0.02; Ru 2.19 -1.57 0.02"}}, {"site_under_the_outermost_atoms_Å": 0.3, "the_guest_lies": "in the site", "formation_energy_eV": {"rev-vdW-DF2": -1.69, "RPBE": -1.17, "BEEF-vdW": -1.5, "r²SCAN+rVV10": -1.68, "range": "0.52 eV, 34% of their mean size", "signs": "agree"}, "energy_over_that_at_4.4_Å_eV": {"rev-vdW-DF2": -1.89, "RPBE": -1.82, "BEEF-vdW": -1.81, "r²SCAN+rVV10": -2.03, "range": "0.22 eV, 12% of their mean size", "signs": "agree"}, "in_rev-vdW-DF2": {"move_off_the_site_Å": 0.14, "height_over_the_clean_face's_outermost_atoms_Å": -0.41, "nearest_neighbours_Å": {"Ru": [2.55, 2.55, 2.56, 2.56, 2.63, 2.63, 2.71, 2.72, 2.75]}, "bader_charge_e": -0.31, "largest_move_of_a_film_atom_Å": 0.05, "it_and_its_neighbours_Å": "P 0.00 0.00 -0.41; Ru 1.69 0.05 -2.31; Ru -0.49 1.61 -2.31; Ru 0.19 2.51 0.00; Ru 2.32 0.98 0.00; Ru 0.15 -2.12 -1.97; Ru -2.05 -0.53 -1.97; Ru 2.15 -1.65 -0.27; Ru -2.25 1.51 -0.27; Ru -1.59 -2.21 0.00"}}, {"site_under_the_outermost_atoms_Å": 2.3, "the_guest_lies": "in the site", "formation_energy_eV": {"rev-vdW-DF2": 0.25, "RPBE": 0.66, "BEEF-vdW": 0.32, "r²SCAN+rVV10": 0.38, "range": "0.41 eV, 102% of their mean size", "signs": "agree"}, "energy_over_that_at_4.4_Å_eV": {"rev-vdW-DF2": 0.05, "RPBE": 0.01, "BEEF-vdW": 0.01, "r²SCAN+rVV10": 0.03, "range": "0.04 eV, of values near zero", "signs": "too near zero to tell"}, "in_rev-vdW-DF2": {"move_off_the_site_Å": 0.34, "height_over_the_clean_face's_outermost_atoms_Å": -2.61, "nearest_neighbours_Å": {"Ru": [2.34, 2.44, 2.44, 2.51, 2.51, 2.65, 2.75, 2.75, 2.79, 2.79]}, "bader_charge_e": -0.12, "largest_move_of_a_film_atom_Å": 0.53, "it_and_its_neighbours_Å": "P 0.00 0.00 -2.61; Ru 0.49 0.69 -0.43; Ru -1.96 -0.39 -4.02; Ru 0.25 -1.98 -4.02; Ru 1.79 0.17 -4.37; Ru -0.41 1.75 -4.37; Ru -1.50 -2.08 -1.92; Ru -2.20 1.61 -2.26; Ru 2.22 -1.58 -2.26; Ru 2.50 1.07 -1.98; Ru 0.22 2.71 -1.98"}}, {"site_under_the_outermost_atoms_Å": 4.4, "the_guest_lies": "in the site", "formation_energy_eV": {"rev-vdW-DF2": 0.2, "RPBE": 0.65, "BEEF-vdW": 0.3, "r²SCAN+rVV10": 0.35, "range": "0.45 eV, 120% of their mean size", "signs": "agree"}, "in_rev-vdW-DF2": {"move_off_the_site_Å": 0.12, "height_over_the_clean_face's_outermost_atoms_Å": -4.47, "nearest_neighbours_Å": {"Ru": [2.6, 2.6, 2.61, 2.61, 2.62, 2.62, 2.69, 2.7, 2.73, 2.74, 2.86, 2.86]}, "bader_charge_e": -0.25, "largest_move_of_a_film_atom_Å": 0.03, "it_and_its_neighbours_Å": "P 0.00 0.00 -4.47; Ru 0.18 -2.05 -6.07; Ru -2.00 -0.47 -6.07; Ru 2.37 0.98 -4.02; Ru 0.17 2.56 -4.02; Ru 1.73 0.09 -6.44; Ru -0.47 1.67 -6.44; Ru 0.61 0.85 -1.99; Ru -1.56 -2.16 -4.03; Ru 2.18 -1.65 -4.36; Ru -2.26 1.54 -4.36; Ru -1.81 -0.18 -2.27; Ru 0.41 -1.78 -2.27"}}], "run_times": ["rev-vdW-DF2 single points on a crystal at several volumes in VASP (2 atoms): 370 s on 16 vCPUs (AMD EPYC).", "RPBE single points on a crystal at several volumes in VASP (2 atoms): 45 s on 16 vCPUs (AMD EPYC).", "BEEF-vdW single points on a crystal at several volumes in VASP (2 atoms): 384 s on 16 vCPUs (AMD EPYC).", "r²SCAN+rVV10 single points on a crystal at several volumes in VASP (2 atoms): 132 s on 16 vCPUs (AMD EPYC).", "a search with the learned potential PET-MAD, 5 runs (60 atoms): 32 to 50 s each on 16 vCPUs (AMD EPYC, Intel Xeon).", "rev-vdW-DF2 relaxation of a slab in VASP, with the learned potential PET-MAD choosing the steps, 8 runs (60 atoms): 1,053 to 2,526 s each on 16 vCPUs (AMD EPYC, Intel Xeon).", "rev-vdW-DF2 single point on a slab in VASP, with Bader's charges by critic2, 5 runs (60 atoms): 1,005 to 1,103 s each on 16 vCPUs (AMD EPYC, Intel Xeon).", "RPBE, BEEF-vdW and r²SCAN+rVV10 single points on a slab in VASP, 5 runs (60 atoms): 3,441 to 4,740 s each on 16 vCPUs (AMD EPYC, Intel Xeon).", "rev-vdW-DF2 test for spin in VASP, 5 runs (60 atoms): 1,782 to 17,363 s each on 16 vCPUs (AMD EPYC, Intel Xeon).", "rev-vdW-DF2 relaxation of a molecule, and its single points in four functionals, in VASP, 2 runs (2 to 4 atoms): 132 to 197 s each on 16 vCPUs (AMD EPYC)."]}